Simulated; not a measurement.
{"formula": "Li6Nb2O7", "space_group": "P-1", "property": "refractive index and optical absorption", "method": {"name": "r²SCAN by independent particles, moved to HSE06's gap, without excitons, local fields, phonons or spin–orbit coupling", "program": "dft", "known_error": "In our tests on 54 crystals with direct gaps over 1.2 eV, it missed the refractive index measured below the gap by 3% on average, while Abbe numbers were about a quarter too high, and absorption near the edge was often only half the measured."}, "notes": ["The onsets share the error of HSE06's gap. In our tests on 150 semiconductors to which it gave 1 to 4 eV, HSE06 missed the measured gap by 0.3 eV on average, and was up to about 1 eV too narrow in ionic ones.", "Coordinates of k are in the reciprocal axes of the conventional cell."], "caution": "Some of these results are doubtful; see the notes after them.", "structure": {"cell": {"a": 5.154, "b": 5.253, "c": 5.937, "alpha": 85.35, "beta": 70.21, "gamma": 76.77}, "sites": [["Li", "2i", 0.2507, 0.5789, 0.4518], ["Li", "2i", 0.2565, 0.1155, 0.1548], ["Li", "2i", 0.3135, 0.1348, 0.688], ["Nb", "2i", 0.2732, 0.6286, 0.9397], ["O", "1a", 0, 0, 0], ["O", "2i", 0.0015, 0.4837, 0.2298], ["O", "2i", 0.4698, 0.7561, 0.1458], ["O", "2i", 0.4877, 0.7522, 0.6389]], "relaxed_in": "r²SCAN", "starting_structure": "a calculated one from the Open Quantum Materials Database"}, "values": {"refractive_index_at_long_wavelengths": 2.17, "electronic_permittivity": 4.7, "refractive_index_at_589_nm": 2.21, "refractive_index_at_589_nm_by_polarisation": {"at 39° from b": 1.97, "at 56° from c": 2.09, "at 39° from a": 2.53}, "birefringence_at_long_wavelengths": 0.546, "birefringence_at_589_nm": 0.556, "abbe_number": null, "onset_of_direct_absorption_at_1_per_μm_eV": 1.52, "onset_above_band_gap_eV": 0.24, "onset_of_direct_absorption_at_10_per_μm_eV": 3.26, "direct_absorption_at_589_nm_per_μm": 1.5, "efficiency_of_an_ideal_solar_cell_0.5_μm_thick_by_direct_absorption_percent": 23.3}, "ground_state": {"method": "r²SCAN", "program": "dft", "energy_above_hull_meV_per_atom": 66, "magnetic_order": "none"}, "notes_on_the_results": {"notes": ["Every transition is moved up by 0.87 eV, which makes the least direct gap 1.44 eV, as in HSE06. The band gap in HSE06 is 1.29 eV, and without phonons nothing is absorbed between the two.", "The transition across r²SCAN's least direct gap, at the zone-boundary point k = (0.5, 0, 0), is weak: its Kane energy 2|p|²/m is 0.06 eV, as a mean over polarisations. The first transition at that point whose mean Kane energy is 1 eV or more lies 2.13 eV higher.", "Some polarisation reaches 1 per μm at 1.45 eV, and each has done so by 2.83 eV. But they don't all reach it at once until 3.26 eV.", "Up to 8 eV, the mean ε₂, smoothed, has peaks of 0.75 at 1.8 eV, 0.57 at 2.5 eV, 5.0 at 3.5 eV and 4.7 at 7.0 eV.", "Light of 589 nm lies above the direct gap, so the index there is the real part of a complex one, which we haven't tested and which can change fast with the wavelength. The mean index rises by 0.0468 from 656 to 486 nm, for an Abbe number of 25.9, which doesn't count, since the crystal absorbs at or near those wavelengths.", "Sunlight (AM1.5G) offers 36.2 mA/cm² above the band gap of 1.29 eV, of which a film 500 nm thick on a mirror, with no reflection at its front, absorbs 25.8 by direct transitions. With only the radiative loss of a perfect absorber with that gap, a film's efficiency would be 23.3%. That is as uncertain as the absorption near the edge.", "The shift exceeds the gap that it corrects, so the strength of the absorption near the edge is uncertain.", "The remaining notes are on the crystal's structure and ground state.", "In r²SCAN, a gap as narrow as this crystal's is often half the real one, or less."]}, "run_times": {"this_property": ["HSE06 single point with band energies (15 atoms, 120 k-points, bands at 3 k-points): 17 s on 16 vCPUs (AMD EPYC).", "r²SCAN single point with independent-particle optics, 2 runs (15 atoms, 245 k-points): 11 s (1 k-point for the optics, 29 empty bands) and 92 s (47 empty bands) on 16 vCPUs (AMD EPYC).", "Together these used 32 vCPU-minutes."]}}